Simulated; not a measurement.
{"reaction": "[Ga(H₂O)₆]³⁺ + I⁻ ⇌ [GaI(H₂O)₅]²⁺ + H₂O", "what": "Binding of I⁻, to give Ga(III) with 1 × iodide, at a net charge of +2", "ligand": {"name": "iodide", "as_a_neutral_molecule": "HI", "SMILES_without_its_movable_protons,_and_with_its_donors_numbered": "[I-:1]"}, "about": "An equilibrium in water at 25 °C and infinite dilution, of the sort that decides what wet etches, cleans and polishes dissolve and keep in solution. A complex here has one central atom, and is given in its lowest form found, with whatever number of bound waters that has. Ions and ligands are crossed to fill series, so many of these species would really precipitate, polymerise or react further, or form too slowly to be seen, and none of that is considered.", "series": ["Binding of I⁻, to give M(III) with 1 × iodide, at a net charge of +2", "Binding of L, with a charge of −1, to give Ga(III) with 1 × L, at a net charge of +2", "Binding of I⁻, to give Ga(III) with n × iodide, at a net charge of +3 − n"], "method": {"solvent": "There are two models of the water, both inside a continuum. The fuller one gives each solute 12 explicit outer waters, beyond any that are bound to its centre. The other has no outer waters. The continuum has no hydrogen bonds, and hydrates small or highly charged ions too weakly, so without outer waters a reaction that neutralises charge is often too favourable by many powers of ten.", "structures": "The learned potential OrbMol-v2, with a cheap continuum and corrections from DFT, searched the number of bound waters, the donors, the protons' places, the shape and the conformation. The lowest forms were then relaxed in B3LYP-D4 by PySCF, in C-PCM water with SMD's radii, with def2-SVP on H to F, def2-TZVP on heavier atoms (less the main groups' f functions), and diffuse functions on N, chalcogens and halogens. They were ranked by their free energy in ωB97M-V, the main method, less 8 kJ/mol for each bound water, which is our estimate of its gain from outer waters. The lowest was given outer waters, as were any close second and any likely form with one or two more bound waters, which may last only among outer ones. The lowest of those was then taken, by that method and the potential's vibrations, or by DFT's own where those were in doubt. It's used in every method. The model with no outer waters uses the form from which that cluster was begun, which needn't be its own lowest. Except under its clusters, a species is described below as it is with no outer waters.", "outer_waters": "The learned potential searched about 250 arrangements of the outer waters on that form, and B3LYP-D4 relaxed the whole of the likeliest cluster in which the solute keeps its protons and ligands. Its vibrations are from one-sided differences of DFT's forces, less the potential's estimate of their anharmonic error. A solute X has the chemical potential of X(H₂O)₁₂, less that of (H₂O)₁₂ at a twelfth of the liquid's concentration. One minimum so stands for the liquid's many arrangements. Bound waters may come off as it relaxes, which leaves more than 12 outer ones, and those further ones are subtracted at water's own chemical potential. The solute's conformation isn't searched again among the waters, so it may keep an inner hydrogen bond that they would really open. A free ligand, or an ion with only water's ligands, usually has the mean of two or three independent searches. Any CCSD(T) value with outer waters is ωB97M-V's, plus what CCSD(T) changes in the reaction without them, in which each proton is for this counted as H₃O⁺ less H₂O. There is none if a species has another form among the waters.", "free_energies": "All methods share the terms for nuclear motion: a rigid rotor with B3LYP-D4's unscaled harmonic vibrations, from differences of its forces, with Grimme's free-rotor entropy for modes under about 100 cm⁻¹. Small imaginary wavenumbers, which waters' nearly free turns often give, count as real. The terms include the spin's multiplicity and the symmetry number, which for a complex and its clusters is that of its donors on the nearest ideal polyhedron, halved if it's chiral and its ligand isn't. A linear complex has the whole molecule's, if that is larger. Other forms, conformers and orbital degeneracy aren't counted. Solutes are at 1 mol/L, and water is the pure liquid.", "energies": "Final energies are single points by PySCF, in the def2-TZVPD basis with density fitting, in SMD's continuum of water at 25 °C, with SMD18's radii for Br and I and at least 2 Å for each metal. Elements past Kr have def2's scalar-relativistic core potentials, and there is no other relativity, no spin–orbit coupling and no counterpoise correction. The second continuum is C-PCM, with 1.2 times the van der Waals radii (1.32 Å for H, and at least 2.4 Å for metals) and no surface tensions. The values in a vacuum are on the same structures. There most ions with two or more negative charges don't bind their last electrons, which only the basis holds in. CCSD(T) is a composite estimate of its basis limit in a vacuum, with ωB97M-V's solvation energy added: Hartree–Fock in quadruple zeta, MP2's correlation extrapolated from triple and quadruple zeta (both by PySCF), and Psi4's DLPNO-CCSD(T) less its local MP2 in triple zeta, with its normal cut-offs, but for a tight one on pairs and looser ones on triples. The bases are jun-cc-pV(n+d)Z for H, B to F and Al to Cl, cc-pwCVnZ for the d block, and aug-cc-pwCVnZ less its highest diffuse shell for the heavier p block, with core potentials from Cu on. The d block's outer cores and the heavier p block's d shells are correlated, and other cores are frozen. On 14 small reactions of ours, the local approximation was 0.014 eV (0.6% of their mean size) from canonical CCSD(T) on average, and at most 0.04 eV (3%), and bound every complex a little too weakly.", "water": "With outer waters, a water molecule's chemical potential is the step from (H₂O)₁₂ to (H₂O)₁₃, by the means of about 16 searches of each. Without them, it's that of one molecule in the continuum, at 55.34 mol/L.", "properties": "Charges, spins and Wiberg's bond orders are of ωB97M-V's orbitals in SMD, in intrinsic atomic orbitals that are built on the free atoms' Hartree–Fock orbitals. The frontier levels are that calculation's too, where the lowest empty one is often a diffuse state, and the dipole is about the centre of mass.", "tests": "Of 464 species that were searched again with twice the starts, 13 came out over 14 kJ/mol lower with outer waters, which is 2.5 powers of ten in a constant, and 13 as much higher. The largest fall was 25 kJ/mol. Of 925 searches of outer waters on ions that had several, 1 ended over 25 kJ/mol above their middle one, or the lower of two. Such a stray is left out, but wouldn't be noticed in a complex with a ligand, which nearly always has only one. In 189 reactions with no outer waters, ωB97M-V/def2-QZVPPD was 2.9 kJ/mol from the main method on average (4.2% of their free energies' mean size). In 189 reactions with no outer waters, ωB97M-V by Psi4 was 0.9 kJ/mol from the main method on average (1.3% of their free energies' mean size).", "runs": "The runs below include those on rival forms, whose warnings needn't apply to the forms that are used."}, "results": [{"model": "with 12 outer waters", "equation": "[Ga(H₂O)₆]³⁺ + I⁻ ⇌ [GaI(H₂O)₅]²⁺ + H₂O", "known_error": "Against 553 binding constants that were measured, or follow from measured constants, ωB97M-V's values with 12 outer waters were 2.5 powers of ten off on average (50% of their mean size), with a mean error of +1.8. The other methods' average misses were: PBE0-D3(BJ) 3.3, r²SCAN-D4 2.9, CCSD(T) 2.5 (on 131). Between like-charged cases that differ only in the ion or the ligand, the 2741 changes were off by 67% of their measured mean size, and 92% of the 1754 of a power of ten or more had the right sign. Within one oxidation state, the 2708 changes were off by 67% of their measured mean size, and 92% of the 1736 of a power of ten or more had the right sign. The check of ωB97M-V, whose marks were 2 powers of ten, 50% and 85%, was missed. For the 270 with a ligand that we class, like this one, as binding by one donor, the mean error was +0.3, with a standard deviation of 1.9. For the 51 with this case's charges, the mean error was +0.3, with a standard deviation of 2.1. For the 7 with this ion, the mean error was +3.3, with a standard deviation of 3.2. For the 4 with this ligand, the mean error was −0.8.", "scatter": "Independent searches of one solute's outer waters scatter by about 6 kJ/mol, which here is a standard deviation of about 1.3 in the value.", "log₁₀ K of binding": {"ωB97M-V": -6.4, "PBE0-D3(BJ)": -6.2, "r²SCAN-D4": -6.5, "CCSD(T)": -4.8}, "agreement": "The 4 methods agree in sign, and span 1.7, or 27% of ωB97M-V's value. They share the structures and the model of the water, whose errors aren't in that spread."}, {"model": "with no outer waters", "equation": "[Ga(H₂O)₆]³⁺ + I⁻ ⇌ [GaI(H₂O)₅]²⁺ + H₂O", "known_error": "Against 553 binding constants that were measured, or follow from measured constants, ωB97M-V's values with no outer waters were 9.3 powers of ten off on average (185% of their mean size), with a mean error of +9.3. The other methods' average misses were: PBE0-D3(BJ) 10.0, r²SCAN-D4 10.1, LC-ωPBE-D3(BJ) 10.4, CCSD(T) 9.1 (on 188). Between like-charged cases that differ only in the ion or the ligand, the 2741 changes were off by 121% of their measured mean size, and 93% of the 1754 of a power of ten or more had the right sign. Within one oxidation state, the 2708 changes were off by 120% of their measured mean size, and 93% of the 1736 of a power of ten or more had the right sign. The check of ωB97M-V, whose marks were 2 powers of ten, 50% and 85%, was missed. For the 270 with a ligand that we class, like this one, as binding by one donor, the mean error was +6.9, with a standard deviation of 5.1. For the 51 with this case's charges, the mean error was +10.5, with a standard deviation of 5.4. For the 7 with this ion, the mean error was +16.2, with a standard deviation of 8.6. For the 4 with this ligand, the mean error was +4.8.", "log₁₀ K of binding": {"ωB97M-V": 4.6, "PBE0-D3(BJ)": 5.8, "r²SCAN-D4": 4.7, "LC-ωPBE-D3(BJ)": 5.3, "CCSD(T)": 6.2}, "agreement": "The 5 methods agree in sign, and span 1.6, or 35% of ωB97M-V's value. They share the structures and the model of the water, whose errors aren't in that spread.", "in_another_continuum": {"ωB97M-V in C-PCM": 8.4}}], "free_energy's_parts_kJ_per_mol": {"ωB97M-V energy in a vacuum": -1211.7, "ωB97M-V SMD solvation": 1203.4, "B3LYP-D4 nuclear motion, with spin and symmetry": -18.0, "total with no outer waters": -26.3, "ωB97M-V change to the model with outer waters": 62.8, "total with 12 outer waters": 36.5}, "species": [{"species": "[Ga(H₂O)₆]³⁺", "spin": "singlet", "coordination_number": 6, "shape": "octahedral", "bonds_to_the_centre": [{"donor": "H₂O", "B3LYP-D4_lengths_Å": [1.991, 1.992, 1.993, 1.997, 1.997, 1.997], "ωB97M-V_bond_orders": [0.4, 0.4, 0.4, 0.41, 0.41, 0.41]}], "ωB97M-V_charges_e": {"Ga": 1.45, "H₂O, on average": 0.26}, "most_positive_proton": {"on": "O", "ωB97M-V_charge_e": 0.459, "B3LYP-D4_bond_length_Å": 0.974}, "ωB97M-V_levels_eV": {"highest filled": -13.334, "lowest empty": 0.024}, "ωB97M-V_dipole_D": 5.44, "ωB97M-V_SMD_solvation_energy_kJ_per_mol": -2002.0, "CCSD_T1_diagnostic": 0.0099, "B3LYP-D4_zero_point_energy_kJ_per_mol": 399.4, "symmetry_number": 24, "searched": {"relaxations by the learned potential": 264, "constitutions ranked by DFT": 7, "forms that DFT began to relax": 4}, "its_clusters_with_outer_waters": [{"hydrogen_bonds_given_to_the_outer_waters": 12, "hydrogen_bonds_taken_from_them": 1, "ωB97M-V_charge_on_them_e": 1.03, "B3LYP-D4_bonds_to_the_centre_Å": {"H₂O": [1.981, 1.985, 1.989, 1.994, 2.031, 2.034]}, "ωB97M-V_chemical_potential_less_that_with_no_outer_waters_kJ_per_mol": -91.6}, {"hydrogen_bonds_given_to_the_outer_waters": 12, "hydrogen_bonds_taken_from_them": 2, "ωB97M-V_charge_on_them_e": 1.04, "B3LYP-D4_bonds_to_the_centre_Å": {"H₂O": [1.981, 1.982, 1.991, 1.997, 2.013, 2.026]}, "ωB97M-V_chemical_potential_less_that_with_no_outer_waters_kJ_per_mol": -92.7}, {"hydrogen_bonds_given_to_the_outer_waters": 12, "hydrogen_bonds_taken_from_them": 1, "ωB97M-V_charge_on_them_e": 1.04, "B3LYP-D4_bonds_to_the_centre_Å": {"H₂O": [1.988, 1.988, 1.991, 1.993, 2.008, 2.031]}, "ωB97M-V_chemical_potential_less_that_with_no_outer_waters_kJ_per_mol": -103.5}]}, {"species": "I⁻", "spin": "singlet", "ωB97M-V_most_negative_donor's_charge_e": -1.0, "ωB97M-V_levels_eV": {"highest filled": -8.031, "lowest empty": 1.075}, "ωB97M-V_dipole_D": 0.0, "ωB97M-V_SMD_solvation_energy_kJ_per_mol": -234.9, "CCSD_T1_diagnostic": 0.0065, "B3LYP-D4_zero_point_energy_kJ_per_mol": 0.0, "symmetry_number": 1, "its_clusters_with_outer_waters": [{"hydrogen_bonds_given_to_the_outer_waters": 0, "hydrogen_bonds_taken_from_them": 4, "ωB97M-V_charge_on_them_e": -0.2, "ωB97M-V_chemical_potential_less_that_with_no_outer_waters_kJ_per_mol": -5.4}, {"hydrogen_bonds_given_to_the_outer_waters": 0, "hydrogen_bonds_taken_from_them": 5, "ωB97M-V_charge_on_them_e": -0.24, "ωB97M-V_chemical_potential_less_that_with_no_outer_waters_kJ_per_mol": -13.8}, {"hydrogen_bonds_given_to_the_outer_waters": 0, "hydrogen_bonds_taken_from_them": 4, "ωB97M-V_charge_on_them_e": -0.22, "ωB97M-V_chemical_potential_less_that_with_no_outer_waters_kJ_per_mol": -7.8}]}, {"species": "[GaI(H₂O)₅]²⁺", "spin": "singlet", "coordination_number": 6, "shape": "octahedral", "opposite_each_other": ["H₂O and H₂O", "H₂O and H₂O", "H₂O and I"], "bonds_to_the_centre": [{"donor": "I", "B3LYP-D4_lengths_Å": [2.617], "ωB97M-V_bond_orders": [0.9]}, {"donor": "H₂O", "B3LYP-D4_lengths_Å": [2.029, 2.039, 2.04, 2.046, 2.047], "ωB97M-V_bond_orders": [0.38, 0.37, 0.38, 0.36, 0.36]}], "ωB97M-V_charges_e": {"Ga": 1.11, "I": -0.32, "H₂O, on average": 0.24}, "most_positive_proton": {"on": "O", "ωB97M-V_charge_e": 0.454, "B3LYP-D4_bond_length_Å": 0.975}, "ωB97M-V_levels_eV": {"highest filled": -9.544, "lowest empty": 0.035}, "ωB97M-V_dipole_D": 22.33, "ωB97M-V_SMD_solvation_energy_kJ_per_mol": -1002.6, "CCSD_T1_diagnostic": 0.0103, "B3LYP-D4_zero_point_energy_kJ_per_mol": 330.8, "symmetry_number": 4, "searched": {"relaxations by the learned potential": 132, "constitutions ranked by DFT": 4, "forms that DFT began to relax": 6}, "B3LYP-D4_harmonic_wavenumbers_cm⁻¹": "6i 65 87 93 114 125 147 150 155 161 176 189 193 215 225 312 318 376 381 401 454 467 475 516 530 696 710 723 730 742 1571 1577 1585 1587 1589 3701 3703 3710 3712 3726 3774 3778 3784 3785 3798", "B3LYP-D4_atoms_Å": "Ga 0.000 0.000 0.000; I 1.048 0.920 2.215; O 1.681 -1.008 -0.562; O -0.712 -1.715 0.844; O -0.770 -0.708 -1.758; O -1.858 0.845 0.164; O 0.604 1.558 -1.151; H 1.981 -0.870 -1.479; H 1.656 -1.971 -0.419; H -0.931 -1.699 1.793; H -1.465 -2.139 0.392; H -0.484 -1.592 -2.050; H -1.740 -0.681 -1.844; H -1.904 1.818 0.152; H -2.414 0.546 0.905; H 0.641 2.441 -0.741; H 0.145 1.663 -2.005", "its_clusters_with_outer_waters": [{"hydrogen_bonds_given_to_the_outer_waters": 8, "hydrogen_bonds_taken_from_them": 1, "ωB97M-V_charge_on_them_e": 0.76, "B3LYP-D4_bonds_to_the_centre_Å": {"I": [2.681], "H₂O": [1.989, 2.008, 2.015, 2.047, 2.069]}, "ωB97M-V_chemical_potential_less_that_with_no_outer_waters_kJ_per_mol": -51.2}], "the_first_cluster's_B3LYP-D4_atoms_Å": "Ga 0.000 0.000 0.000; I 1.298 1.076 2.084; O 1.586 -0.966 -0.714; O -0.478 -1.677 1.073; O -1.057 -0.983 -1.483; O -1.758 0.895 0.410; O 0.464 1.533 -1.211; H 2.065 -0.509 -1.469; H 1.432 -1.907 -1.005; H -0.963 -1.553 1.960; H -1.059 -2.234 0.528; H -0.642 -1.150 -2.386; H -1.937 -0.614 -1.656; H -2.150 1.346 -0.398; H -2.484 0.368 0.835; H 0.107 2.418 -0.911; H 0.130 1.433 -2.149; O 2.890 0.020 -2.789; H 2.330 0.645 -3.275; H 2.825 -0.825 -3.290; O -1.823 -1.351 3.262; H -2.043 -2.188 3.700; H -2.660 -1.041 2.844; O -0.139 -1.326 -3.919; H 0.747 -1.756 -3.974; H -0.762 -1.887 -4.442; O -3.808 -0.377 1.640; H -4.487 0.247 1.944; H -4.287 -1.047 1.127; O 1.573 -3.689 1.333; H 1.219 -4.429 1.849; H 0.902 -2.980 1.411; O -2.617 2.118 -1.775; H -3.567 2.034 -2.030; H -2.081 1.812 -2.536; O 1.333 -3.559 -1.367; H 1.461 -3.815 -0.418; H 0.421 -3.812 -1.580; O -0.603 1.326 -3.636; H -0.405 0.399 -3.917; H -0.256 1.906 -4.330; O -1.886 -2.847 -5.377; H -2.357 -3.509 -4.846; H -2.591 -2.306 -5.770; O -0.739 3.857 -0.684; H -0.901 4.030 0.256; H -1.577 3.472 -1.022; O 2.352 -2.504 -3.741; H 2.180 -3.035 -2.934; H 2.764 -3.102 -4.383; O -5.290 1.892 -2.323; H -5.631 2.578 -2.919; H -5.536 1.056 -2.751"}], "run_times": ["a search by a learned potential (OrbMol-v2, with a cheap continuum), with single points by B3LYP-D4 in C-PCM water in PySCF, 2 runs (3 to 22 atoms): 18 to 231 s each on 8 vCPUs (AMD EPYC).", "relaxation of the likeliest forms by B3LYP-D4 in C-PCM water, in PySCF, 2 runs (17 to 19 atoms): 287 to 446 s each on 8 vCPUs (AMD EPYC).", "a search by a learned potential (OrbMol-v2, with a cheap continuum), with single points and forces by B3LYP-D4 in C-PCM water in PySCF, 2 runs (17 to 22 atoms): 124 to 151 s each on 8 vCPUs (AMD EPYC, Intel Xeon).", "relaxation of the likeliest forms by B3LYP-D4 in C-PCM water, in PySCF (3 atoms): 17 s on 4 vCPUs (AMD EPYC).", "vibrations by B3LYP-D4 in C-PCM water, in PySCF (3 atoms): 5 s on 4 vCPUs (AMD EPYC).", "def2-TZVPD single points in PySCF, in four functionals in SMD water, and in ωB97M-V also in C-PCM and a vacuum, 8 runs (1 to 19 atoms): 9 to 423 s each on 4 vCPUs (AMD EPYC, Intel Xeon).", "vibrations by B3LYP-D4 in C-PCM water, in PySCF, 2 runs (17 to 19 atoms): 261 to 291 s each on 16 vCPUs (AMD EPYC, Intel Xeon).", "a search of outer waters by a learned potential (OrbMol-v2, with a cheap continuum), 7 runs (37 to 55 atoms): 407 to 1,112 s each on 32 vCPUs (AMD EPYC, Intel Xeon).", "relaxation with outer waters by B3LYP-D4 in C-PCM water, in PySCF, 7 runs (37 to 55 atoms): 264 to 1,172 s each on 16 vCPUs (AMD EPYC, Intel Xeon).", "vibrations with outer waters by B3LYP-D4 in C-PCM water, in PySCF, 11 runs (37 to 55 atoms): 628 to 2,632 s each on 32 vCPUs (AMD EPYC, Intel Xeon).", "def2-TZVPD single points in PySCF, in three functionals in SMD water, 4 runs (53 to 55 atoms): 912 to 1,319 s each on 16 vCPUs (AMD EPYC, Intel Xeon).", "single point by B3LYP-D4 in C-PCM water, in PySCF (1 atoms): 11 s on 4 vCPUs (Intel Xeon).", "def2-TZVPD single points in PySCF, in three functionals in SMD water, 3 runs (37 atoms): 615 to 781 s each on 8 vCPUs (AMD EPYC)."]}